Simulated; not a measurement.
{"formula": "SrTa3Se6", "space_group": "P6_3/mcm", "property": "band gap", "method": {"name": "HSE06, without phonons or spin–orbit coupling, but for the values that name the coupling", "program": "dft", "known_error": "In our tests HSE06 closed several narrow gaps, of up to 0.3 eV, and an optical one of 0.75 eV. A zero can also be false where the real crystal has a lower symmetry."}, "notes": ["The calculation keeps the crystal's symmetry, so it could miss a gap that needs orbitals or charges to order, or atoms to pair."], "structure": {"cell": {"a": 6.016, "c": 15.625}, "sites": [["Sr", "2b", 0, 0, 0], ["Ta", "2a", 0, 0, 0.25], ["Ta", "4c", "1/3", "2/3", 0.25], ["Se", "12k", 0.3383, 0, 0.1443]], "relaxed_in": "r²SCAN+rVV10", "starting_structure": "a guess, made by putting other elements into another crystal's structure, and relaxing or resizing it with learned potentials"}, "values": {"band_gap_eV": 0.0, "band_gap_with_spin_orbit_eV": 0.0}, "ground_state": {"method": "r²SCAN+rVV10", "program": "dft", "energy_above_hull_meV_per_atom": 0, "band_gap_eV": 0.0, "band_gap_with_spin_orbit_eV": 0.0, "magnetic_order": "none"}, "notes_on_the_results": {"notes": ["When HSE06 is made self-consistent with spin–orbit coupling, there is still no gap."]}, "run_times": {"this_property": ["HSE06 single point with band energies (20 atoms, 50 k-points, bands at 4 k-points): 95 s on 32 vCPUs (Intel Xeon).", "HSE06 single point (20 atoms, 50 k-points): 79 s on 16 vCPUs (Intel Xeon).", "r²SCAN+SOC single point with band energies (20 atoms, 108 k-points, with a search for the band edges over many further k-points): 75 s on 16 vCPUs (Intel Xeon).", "HSE06+SOC single point with band energies (20 atoms, 50 k-points, bands at 1 k-point): 36 min on 8 vCPUs (Intel Xeon).", "r²SCAN single point (20 atoms, 32 k-points): 15 s on 4 vCPUs (Intel Xeon).", "r²SCAN single point (20 atoms, 256 k-points): 23 s on 16 vCPUs (Intel Xeon).", "r²SCAN single point with band energies (20 atoms, 147 k-points, bands at 72 k-points): 64 s on 16 vCPUs (Intel Xeon).", "Together these used 6.7 vCPU-hours."]}}